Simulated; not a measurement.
{"step": "SiHF* → SiF* + H*", "face": "C49-TiSi₂(021)", "about": "Part of a network of reactions for the thermal atomic layer deposition of TiSi2 on itself. The slab was cut from the crystal at rev-vdW-DF2's lattice (a = 3.537, b = 13.585, c = 3.572 Å), and is 8.6 Å thick, with its lowest 56% of atoms held and Si outermost. In rev-vdW-DF2 it had the lowest surface energy, by only 0.1%, of 34 endings of 9 low-index faces that aren't polar, each in its smallest cell, at chemical potentials midway between those of the film's equilibria with its two neighbouring solids. In rev-vdW-DF2's tests of this slab with Cl, CO and an adatom, a finer k-mesh than the energies' moved an energy of adsorption by up to 0.010 eV (0.7%), a wider cell (where the site was the same) by 0.01 eV (0.8%), and more held layers by 0.04 eV (3.3%), where the percentages are of those energies' mean size. By rev-vdW-DF2's static energies this ending would take up more Si even at the film's Si-poor limit, so a lone fragment here binds to a face that would probably be partly covered. The solid TiSi2 of a cycle's reactions is the usual form, against which this one's static energy is -0.015 eV an atom in rev-vdW-DF2. The film is taken to be this form of the crystal, though it may grow in another, or be amorphous.", "method": "Plane-wave PAW DFT in our DFT code. rev-vdW-DF2 made the structures and vibrations, from starts that learned potentials proposed, and r²SCAN+rVV10, optB88-vdW and RPBE are single points on those structures. optB88-vdW is close kin to rev-vdW-DF2, so their agreement shows little, and RPBE has no dispersion, so it binds large fragments too weakly. A star marks what is adsorbed. Each fragment is alone in its cell on a clean face, where a film that grows is crowded and rough. Energies are electronic, with no zero-point energy unless they say so. The slab is Ti30Si60, with its lowest 50 atoms held, in a cell of 1.36 nm² by 25 Å, with a dipole correction. Its k-mesh is 2×2 shifted for structures and 3×3 for energies, which are extrapolated from a Gaussian smearing of 0.2 eV. Each energy had a search for lower electronic states. rev-vdW-DF2's also tested for a magnet, and the other methods have spin only where it found one. Wavenumbers are with the slab held still, so by the reduced mass the stretch of a bond to one of its atoms is too low, by up to about half where that atom is much the lighter. Reactants and products are each at their lowest found, and apart, from runs that aren't among those timed here. Atoms count as bonded within 1.22 times the sum of their covalent radii plus 0.1 Å, and hollows of different stacking aren't told apart.", "search": "The learned potential PET-MAD began 18 scans and 40 guesses with the bonds half made, and refined the lowest, which it also tried at 24 other places. Another learned potential climbed from 32 copies of the lowest tops. DFT tried 3 of the lowest paths, and a lower one may exist. Moves between sites and conformers are taken to be faster than the step. One calculator jumped between all these structures, which is the likely cause of any warning on its trajectory's energy.", "known_errors": ["Against 15 barriers of small molecules on Ru, Rh, Ir and NiAl, derived from measurements (three are those of functionals that match molecular beams, one of them RPBE), the mean absolute error was 0.41 eV (46% of the mean size) in rev-vdW-DF2, 0.50 (55%) in r²SCAN+rVV10, 0.35 (39%) in optB88-vdW and 0.16 (18%) in RPBE. On average rev-vdW-DF2 put the 7 from the gas 0.56 eV (77%) too low, the 5 splittings on the surface 0.29 eV (31%) too low and the 3 recombinations 0.28 eV (22%) too high. In rev-vdW-DF2, 29 differences between them of over 0.2 eV (0.87 on average) were 58% off, and 86% had the right sign. So rev-vdW-DF2 missed our pass mark (0.2 eV and 25%, with differences under 50% off and 85% right in sign). RPBE met it. Trends between faces are barely tested. No measured case had a halogen, a precursor or a large ligand, or was on Mo or a silicide.", "A random 162 steps were searched again on PET-MAD alone, about three times as hard and from another seed. In rev-vdW-DF2 its top was over 0.1 eV lower (about 14% of a typical barrier) in 24, and that much higher in 11. Only 10 of the lower ones were converged saddles that lead to the products, and those were at most 0.5 eV lower.", "As a test of the program alone, VASP made r²SCAN+rVV10 single points on the same structures for 1099 steps of smaller fragments without spin. Its barriers differed from our DFT code's by a mean 0.004 eV (0.6% of their mean size), and by at most 0.03."], "outcome": "The top is a saddle that was converged on DFT's forces, with a negative curvature along its mode. DFT relaxations from its two sides gave the structures before and after it. Those could stop at 0.05 eV/Å, so either may be a shelf and no true minimum.", "top_above_the_reactants_eV": {"rev-vdW-DF2": 0.23, "r²SCAN+rVV10": 0.34, "optB88-vdW": 0.36, "RPBE": 0.34, "range": "0.13 eV, 41% of their mean size (0.13 eV without RPBE)"}, "reaction_energy_eV": {"rev-vdW-DF2": -0.49, "r²SCAN+rVV10": -0.52, "optB88-vdW": -0.37, "RPBE": -0.4, "range": "0.15 eV, 34% of their mean size (0.15 eV without RPBE)", "signs": "agree"}, "rates": {"about": "By transition-state theory, at kT/h over the highest in free energy of the top and the two sides, with no tunnelling, diffusion or count of equivalent paths. Where two fragments meet, a constant is per site, and is to be multiplied by both coverages. The adsorbate's atoms vibrate harmonically on a rigid slab, with imaginary modes and those under 50 cm⁻¹ raised to that, which understates the entropy of what is loosely bound.", "°C": [200, 300, 400], "forward": {"rev-vdW-DF2_zero_point_change_to_the_top_eV": -0.09, "rev-vdW-DF2_prefactor_over_the_top_at_300_°C_per_s": "6.8e+12", "log10_rate_constant_per_s": {"rev-vdW-DF2": [11.2, 11.5, 11.8], "r²SCAN+rVV10": [10.1, 10.6, 11.0], "optB88-vdW": [9.8, 10.4, 10.8], "RPBE": [10.1, 10.6, 11.0], "range": [1.4, 1.1, 1.0], "range_without_RPBE": [1.4, 1.1, 1.0]}}, "backward": {"rev-vdW-DF2_zero_point_change_to_the_top_eV": -0.05, "rev-vdW-DF2_prefactor_over_the_top_at_300_°C_per_s": "8.2e+12", "log10_rate_constant_per_s": {"rev-vdW-DF2": [5.7, 7.0, 7.9], "r²SCAN+rVV10": [4.3, 5.8, 6.9], "optB88-vdW": [5.6, 6.9, 7.8], "RPBE": [5.6, 6.9, 7.8], "range": [1.4, 1.2, 1.0], "range_without_RPBE": [1.4, 1.2, 1.0]}}}, "in_rev-vdW-DF2": {"apart": {"SiHF*": "Si to 2 Si", "SiF*": "Si to 4 Si and 2 Ti", "H*": "H to 1 Si"}, "along_the_path": {"before": {"eV_against_the_top_on_the_structures_mesh": -0.16, "parting_Si2–H3_Å": 1.68, "bonded": "Si to 3 Si and 2 Ti; H to 1 Ti"}, "top": {"eV_against_the_top_on_the_structures_mesh": 0.0, "parting_Si2–H3_Å": 2.19, "bonded": "Si to 4 Si and 2 Ti; H to 1 Ti"}, "after": {"eV_against_the_top_on_the_structures_mesh": -0.39, "parting_Si2–H3_Å": 3.77, "bonded": "Si to 4 Si and 2 Ti; H to 1 Si and 1 Ti"}}, "at_the_top": {"bonds_to_the_slab_Å": {"Si2–Si(s)": [2.47, 2.62, 2.81, 2.87], "Si2–Ti(s)": [2.54, 2.75], "H3–Ti(s)": [1.8]}, "own_bonds_Å": {"F1–Si2": 1.61}, "bader_charge_e": -0.51, "bader_charges_e": {"F1": -0.86, "Si2": 0.73, "H3": -0.38}, "work_function_eV": {"clean": 4.95, "with_it": 5.04}, "d_band_centre_of_the_bonded_atoms_when_clean_eV": 1.01, "largest_move_of_a_slab_atom_Å": 0.18, "wavenumbers_cm-1": "642i 111 116 181 211 252 576 825 1456", "structure_Å": "F1 0.00 0.00 2.27; Si2 -0.10 -0.05 0.66; H3 -0.74 2.05 0.66; Si(s) -0.52 -0.81 -2.01; Ti(s) -0.61 1.70 -1.10; Ti(s) 1.99 -0.55 -1.05; Si(s) -2.33 -0.34 -0.36; Si(s) 0.26 -2.45 -0.33; Si(s) 1.89 1.92 0.03"}}, "run_times": ["a search for a fragment's poses with the learned potential PET-MAD (93 atoms): 222 s on 16 vCPUs (Intel Xeon).", "a search for a step's saddles with the learned potential PET-MAD (93 atoms): 650 s on 16 vCPUs (Intel Xeon).", "rev-vdW-DF2 search for a saddle and its ends in our DFT code, with the learned potential PET-MAD choosing the steps (93 atoms): 657 s on 16 vCPUs (AMD EPYC).", "rev-vdW-DF2 relaxation of a slab in our DFT code (90 atoms): 52 s on 16 vCPUs (Intel Xeon).", "rev-vdW-DF2 single point on a slab in our DFT code, with a search for lower electronic states, 3 runs (90 to 93 atoms): 31 to 372 s each on 16 vCPUs (AMD EPYC, Intel Xeon).", "r²SCAN+rVV10 single point on a slab in our DFT code, with a search for lower electronic states, 2 runs (90 to 93 atoms): 119 to 477 s each on 16 vCPUs (AMD EPYC, Intel Xeon).", "optB88-vdW single point on a slab in our DFT code, with a search for lower electronic states, 2 runs (90 to 93 atoms): 33 to 64 s each on 16 vCPUs (AMD EPYC, Intel Xeon).", "RPBE single point on a slab in our DFT code, with a search for lower electronic states, 2 runs (90 to 93 atoms): 31 to 44 s each on 16 vCPUs (AMD EPYC).", "searches for saddles and their ends with a learned potential, and not DFT (93 atoms): 26 s on one shared H100.", "rev-vdW-DF2 force constants of an adsorbate by finite differences in our DFT code (93 atoms): 389 s on 16 vCPUs (Intel Xeon)."]}